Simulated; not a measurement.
{"formula": "Cs3Cu2Br5", "space_group": "Pnma", "property": "lattice thermal conductivity", "of": {"temperature_K": 300}, "method": {"name": "the phonons' Boltzmann equation with three-phonon, four-phonon and isotope scattering, and wave-like tunnelling between branches, on forces from r²SCAN+rVV10", "program": "The DFT code, phono3py 4.13 and FourPhonon 1.3, with our own scripts for the force constants", "known_error": "In our tests near 300 K, some in PBEsol, crystals that were too anharmonic for this method or had imaginary modes came out at 0.3 to 4 times the measured value."}, "notes": ["An element's sites are numbered in the order in which the structure lists them.", "Wavevectors q are in the reciprocal axes of the conventional cell.", "The remaining notes are on the crystal's structure and ground state.", "r²SCAN+rVV10 puts Cu's and Ag's filled d levels too high, so such a compound's gap is typically 1 to 2 eV too narrow, and can close."], "caution": "Some of these results are doubtful; see the notes after them.", "values": {"conductivity_W_per_m_K": null}, "structure": {"cell": {"a": 9.516, "b": 10.893, "c": 13.347}, "sites": [["Cs", "4c", 0.0941, 0.25, 0.0505], ["Cs", "8d", 0.0464, 0.5111, 0.321], ["Cu", "4c", 0.207, 0.25, 0.4508], ["Cu", "4c", 0.2548, 0.25, 0.6316], ["Br", "4c", 0.1671, 0.25, 0.7948], ["Br", "4c", 0.2972, 0.25, 0.285], ["Br", "4c", 0.4628, 0.25, 0.0113], ["Br", "8d", 0.1926, 0.561, 0.0503]], "relaxed_in": "r²SCAN+rVV10", "starting_structure": "a measured one from the Crystallography Open Database"}, "ground_state": {"method": "r²SCAN+rVV10", "program": "dft", "energy_above_hull_meV_per_atom": 0, "magnetic_order": "none"}, "notes_on_the_results": {"notes": ["The conductivity isn't settled, since in displacements as large as thermal motion's at 300 K the cubic forces are 34.0% of the harmonic ones, and we trust force constants of the lattice at rest only up to 30%. The fitted force constants give no imaginary phonon.", "Its phonons' widths are on average 21.4% of their frequencies, counting none as over 100%, where we trust this perturbation theory only up to 8%. Without four-phonon scattering, whose calculated rates are unsure once they are so high, the mean width would be 10.8%. The solution itself came to 0.21 W/(m K), as a mean over directions. That and the figures below may be far off, and count as no values. In our tests, crystals that were too anharmonic mostly came out at 0.4 to 0.9 times their measured conductivities, but CuI at 4 times. The force constants were fitted to the forces in 36 randomly displaced supercells, with Born charges found by perturbation theory with r²SCAN.", "By direction, the solution came to 0.19 W/(m K) along a, 0.21 along b and 0.23 along c.", "The heat capacity is 1.18 MJ/(m³ K). In displacements as large as classical thermal motion's, the cubic forces are 34% of the harmonic ones. The strongest bonds set that figure, which says little of a loosely held atom. Over all the modes, most of which carry little heat, the phonons' widths are on average 21.4% of their frequencies, and would be 10.8% without four-phonon scattering. Four-phonon collisions make 28% of the scattering of those that carry the heat.", "Half of the heat is carried by phonons below 16 cm⁻¹, and nine tenths below 46, in a spectrum that reaches 238 and whose widest gap runs from 113 to 170. Half is carried by free paths of over 5.3 nm, in modes that hold 0.31% of the heat capacity. Half is carried by phonons that are faster than 1.2 km/s, and half by those that live longer than 3.8 ps. These medians follow whichever modes still carry the heat, so more scattering can raise them.", "By frequency, in steps of 10 cm⁻¹ from zero, the shares of the heat are 13, 59, 10, 5, 5, 2 and 2%, with 4% above 70. By branch, counted from the lowest at each wavevector, the first 6 carry 16, 29, 29, 2, 2 and 1%, and the other 114 together 22%.", "These are the 8 modes with the largest shares of the heat on this mesh of 125 wavevectors, each with its number of equivalent wavevectors, its frequency, speed and lifetime, and their joint share: branch 3 at q = (0, 0, 1/5), ×2, 12 cm⁻¹, 2.4 km/s, 14 ps, 8.2%; branch 3 at q = (1/5, 0, 0), ×2, 17 cm⁻¹, 2.2 km/s, 7.7 ps, 6.2%; branch 2 at q = (1/5, 0, 1/5), ×4, 12 cm⁻¹, 1.4 km/s, 11 ps, 5.7%; branch 3 at q = (0, 1/5, 0), ×2, 16 cm⁻¹, 2.5 km/s, 6.4 ps, 5.5%; branch 3 at q = (1/5, 0, 1/5), ×4, 20 cm⁻¹, 2.0 km/s, 3.9 ps, 4.0%; branch 2 at q = (0, 0, 1/5), ×2, 6 cm⁻¹, 1.3 km/s, 23 ps, 3.8%; branch 2 at q = (0, 1/5, 1/5), ×4, 12 cm⁻¹, 1.5 km/s, 7.2 ps, 3.7%; branch 1 at q = (1/5, 1/5, 1/5), ×8, 14 cm⁻¹, 1.2 km/s, 4.5 ps, 2.8%. The modes nearest Γ also stand for the longer waves that the mesh misses, so their shares, and those of the lowest frequencies, depend on the mesh. The four-phonon rates are sampled at random, so the lifetime and share of a mode that is scattered mostly that way can be far off.", "It would be 14% higher without four-phonon scattering, the same with one isotope of each element, and the same by relaxation times. Tunnelling between modes gives 69% of it, or 0.15 W/(m K), which is left out of the shares of the heat above. Our own correction for the longest sound waves, which phono3py's mesh samples poorly, gives 6% of the conductivity. In grains of 100 nm, whose walls scatter every phonon, it is 0.20 W/(m K), or 95% as much. That includes 0.15 W/(m K) of tunnelling, which was calculated again with the walls' scattering added to the modes' widths. Of the heat in those grains, tunnelling aside, half is carried below 17 cm⁻¹ and nine tenths below 48, and the lowest three branches carry 71%. With tunnelling, the conductivity within such a grain is 0.18 W/(m K) along a, 0.21 along b and 0.22 along c. Tunnelling isn't calculated again for the mean values without four-phonon scattering and with one isotope of each element, but is held at 0.15 W/(m K).", "By the fitted force constants, the lowest optical mode at Γ is 21 cm⁻¹, with 53% of its kinetic energy on Br (23% on Br4 and 17% on Br1), 28% on Cs (20% on Cs1) and 18% on Cu (12% on Cu2); and the lowest mode of the waves that double the cell, at q = (0, 0, 1/2), is 13 cm⁻¹, moving the atoms mostly along b, with 45% of its kinetic energy on Br (19% on Br4), 40% on Cs (28% on Cs2 and 12% on Cs1) and 15% on Cu. Under 40 cm⁻¹ the fit can be off by tens of cm⁻¹, and can hide a weak instability. A mode can be low because its atoms are heavy, so these shares needn't show which atom is held most loosely.", "At 300 K its phonons are strongly damped. Heat then also shifts their frequencies, which is left out, and can change the value by a third or more.", "A separate calculation of its harmonic spectrum, by frozen waves, found no imaginary mode at its own wavevectors."]}, "run_times": {"this_property": ["Drawing of randomly displaced supercells: 2 s on 4 vCPUs (AMD EPYC).", "r²SCAN+rVV10 single point, 40 runs: from 26 s (120 atoms, 1 k-point) to 2.2 min (200 atoms, 2 k-points) on 16 vCPUs, summing to 40 min.", "r²SCAN DFPT permittivity and Born charges with their ground state (40 atoms, 18 k-points, further k-points of its own for the field's response): 93 s on 16 vCPUs (Intel Xeon).", "phono3py and FourPhonon, phonon Boltzmann transport with three-phonon scattering and randomly sampled four-phonon processes, after a fit of force constants to given forces (40 atoms, 125 three-phonon q-points): 8.1 min on 16 vCPUs (AMD EPYC).", "Together these used 13 vCPU-hours."]}}